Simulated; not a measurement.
{"subject": "A step of wet etching: the Si–N bond of SiF–NH at a corner of the cage Si₄(NH)₆, whose other corners bear H, attacked in water by F⁻, with 3 further water molecules", "context": "The cluster is a free molecule that stands for one site of silicon nitride, with no lattice to hold it. The etchant is met in ammonium fluoride and buffered HF. Clusters and etchants are crossed systematically, so this needn't be a workable etch, and one step's rate isn't a film's etch rate.", "cluster_smiles": "F[Si:1]12N[SiH]3N[SiH](N[SiH](N3)[NH:2]1)N2", "etchant_smiles": "[F-:3]", "numbered_atoms": "1 is the centre, 2 leaves it, and 3 or an atom like it attacks. Protons on N, O, S and halogens are free to move, so the names are of the starting forms.", "total_charge": -1, "method": {"search": "A learned potential (OrbMol-v2), with a correction for the solvent that we fitted to DFT, searched at random for the complexes, intermediates and saddles, with protons passing directly or by way of the other molecules. It kept only paths on which the named etchant breaks the named bond, though a water may bind the centre too, and which leave the cluster's other bonds whole. So an attack by another of the molecules, on another bond or on a capping group may be faster. Most of that search ran on a quicker network that we taught to copy the potential, which then refined the lowest. All structures are closed shells, so no path by way of radicals, or of the solid's own electrons and holes, was searched.", "structures_and_vibrations": "B3LYP-D4 in PySCF, in a C-PCM continuum of water with SMD's radii (but at least 2 Å for metals), then converged the lowest candidates, followed each saddle downhill to both its ends by relaxations in short steps, and gave the vibrations, by differences of its forces. Its basis is def2-SVP on H to F, and def2-TZVP on heavier atoms without the main groups' f functions, with diffuse functions on N, chalcogens and halogens. Every structure, vibration and energy here is from DFT or beyond. ", "energies": "Final energies are single points by PySCF, in the def2-TZVPD basis with density fitting, in SMD's continuum of water at 25 °C, with SMD18's radii for Br and I and at least 2 Å for each metal. Elements past Kr have def2's scalar-relativistic core potentials, and there is no other relativity, no spin–orbit coupling and no counterpoise correction. The second continuum is C-PCM, with 1.2 times the van der Waals radii (1.32 Å for H, and at least 2.4 Å for metals) and no surface tensions. The values in a vacuum are on the same structures. There most ions with two or more negative charges don't bind their last electrons, which only the basis holds in. CCSD(T) is a composite estimate of its basis limit in a vacuum, with ωB97M-V's solvation energy added: Hartree–Fock in quadruple zeta, MP2's correlation extrapolated from triple and quadruple zeta (both by PySCF), and Psi4's DLPNO-CCSD(T) less its local MP2 in triple zeta, with its normal cut-offs, but for a tight one on pairs and looser ones on triples. The bases are jun-cc-pV(n+d)Z for H, B to F and Al to Cl, cc-pwCVnZ for the d block, and aug-cc-pwCVnZ less its highest diffuse shell for the heavier p block, with core potentials from Cu on. The d block's outer cores and the heavier p block's d shells are correlated, and other cores are frozen. On 14 small reactions of ours, the local approximation was 0.014 eV (0.6% of their mean size) from canonical CCSD(T) on average, and at most 0.04 eV (3%), and bound every complex a little too weakly.", "charges_and_bond_orders": "Charges, Wiberg's bond orders (both in intrinsic atomic orbitals) and frontier levels are ωB97M-V's in SMD. Atoms are numbered by their lines in that point's own structure, and angles are in degrees.", "free_energies": "A free energy adds to each method's energy the zero-point and thermal terms of a rigid rotor and harmonic oscillator, with Grimme's free-rotor entropy for soft modes, at 1 mol/L. Each state is the lowest arrangement that was found for it, with no symmetry number or entropy of conformers, so values are for one bond. Changes of conformer and of hydrogen bonds, the moves of protons away from an intermediate's centre or within the reactants' and products' complexes, and a metal's uptake of water are all taken to be fast.", "barriers_and_rates": "The barrier is the largest rise in free energy along the path, from the separate reactants, their complex, or any intermediate that is reached before that rise's top. B3LYP-D4, with estimated thermal terms, judges which minima off the path are so reached. But where such a minimum seemed deep enough to raise the barrier, and its way in lay within about 30 kJ/mol of that top, ωB97M-V at 25 °C settles it for all methods. Every method's barrier is along the path that is lowest by ωB97M-V, which needn't be its own lowest. Rates are Eyring's, with no tunnelling or recrossing. The continuum is that of pure water at 25 °C at every temperature, which is a rough stand-in for a hot or concentrated bath, and its own entropy is counted in the energy. Bringing molecules together costs a gas's entropy here, so a barrier from the separate reactants probably grows too fast with temperature, by roughly 15 kJ/mol in 100 K, and these rates give no reliable activation energy."}, "known_errors": "These calculations missed their check against measurements, in every method. On 31 measured rates of molecules in water, ωB97M-V's barriers are 13 kJ/mol (17%) off on average, which is over a hundredfold in rate. It orders 49 of 53 clearly different pairs of molecules' rates rightly, but its differences are about as far off as the measured ones are large. Against 19 etch rates of Si, Ge and their compounds, each taken as one site's barrier, it's 27 kJ/mol (30%) off, and orders only 16 of 21 clear pairs rightly, so it doesn't predict selectivities. Its 22 activation energies are 30 kJ/mol (51%) too low on average. No molecule tested an oxidation, fluoride's attack on Si, or any bond of Si or Ge but Si–O, and nothing tested HfO₂, ZrO₂, a low-k film or any III–V compound but AlN. For Si–N bonds, ωB97M-V's barriers are 38 kJ/mol (40%) too low on average against six etch rates of silicon nitride, and they wrongly make it faster than silica in dilute HF. In our own tests, three new searches in place of the one, with an earlier and less thorough way of following them up, moved 102 barriers by 4 kJ/mol (6%) on average, 13 of them by over 10, and by at most 26. Converging and vibrating the structures again in a triple-zeta basis on every atom moved 21 smaller cases' barriers by 1.2 kJ/mol (1.4%) on average, and by at most 4. The forces leave out the grid's response. Adding it, on a finer grid, moved 34 structures' free energies by 0.3 kJ/mol on average (0.4% of a typical barrier), and by at most 3.", "separate_reactants": {"about": "The zero of every level is the cluster alone at 1 mol/L, and the etchant together with its waters at 1 mol/L, each in the continuum.", "cluster": {"centre": "Si2", "centre's_charge": 1.85, "centre's_neighbours": [{"atoms": "Si2–N10", "group": "NH(Si), which leaves", "length_ang": 1.723, "bond_order": 0.77, "charge": -1.21, "hydrogen_bonds_accepted": 0}, {"atoms": "Si2–F1", "group": "F", "length_ang": 1.61, "bond_order": 0.65, "charge": -0.57, "hydrogen_bonds_accepted": 0, "angle_from_the_leaving_atom": 111}, {"atoms": "Si2–N3", "group": "NH(Si)", "length_ang": 1.723, "bond_order": 0.78, "charge": -1.21, "hydrogen_bonds_accepted": 0, "angle_from_the_leaving_atom": 109}, {"atoms": "Si2–N11", "group": "NH(Si)", "length_ang": 1.724, "bond_order": 0.76, "charge": -1.21, "hydrogen_bonds_accepted": 0, "angle_from_the_leaving_atom": 107}], "highest_filled_eV": -9.376, "lowest_empty_eV": 0.74}, "etchant_with_its_waters": {"molecules": "F⁻ + 3 H₂O", "highest_filled_eV": -11.043, "imaginary_modes_counted_as_real_per_cm": ["44i"]}}, "mechanism": "associative: the centre takes a new group, and the bond breaks afterwards", "lowest_path_found": [{"point": "the reactants' complex", "molecules": "Si₄H₉N₆F + F⁻ + 3 H₂O", "free_energy_at_25_C_kJ_per_mol": {"ωB97M-V": 27.5, "PBE0-D3(BJ)": 24.7, "r²SCAN-D4": 21.2, "LC-ωPBE-D3(BJ)": 29.2, "ωB97M-V in C-PCM": 33.3}, "energy_without_thermal_terms_by_ωB97M-V_kJ_per_mol": -47.0, "centre": "Si2", "centre's_charge": 1.83, "centre's_neighbours": [{"atoms": "Si2–N10", "group": "NH(Si), which leaves", "length_ang": 1.715, "bond_order": 0.78, "charge": -1.21, "hydrogen_bonds_accepted": 0}, {"atoms": "Si2–F1", "group": "F", "length_ang": 1.612, "bond_order": 0.64, "charge": -0.56, "hydrogen_bonds_accepted": 0, "angle_from_the_leaving_atom": 111}, {"atoms": "Si2–N3", "group": "NH(Si)", "length_ang": 1.72, "bond_order": 0.8, "charge": -1.2, "hydrogen_bonds_accepted": 0, "angle_from_the_leaving_atom": 110}, {"atoms": "Si2–N11", "group": "NH(Si)", "length_ang": 1.735, "bond_order": 0.74, "charge": -1.19, "hydrogen_bonds_accepted": 1, "angle_from_the_leaving_atom": 106}]}, {"point": "saddle 1", "what": "Between the two ends of its descents, Si2–F12 forms.", "unstable_mode_per_cm": "129i", "that_mode_mostly_changes": ["Si2–F12"], "free_energy_at_25_C_kJ_per_mol": {"ωB97M-V": 59.1, "PBE0-D3(BJ)": 58.8, "r²SCAN-D4": 54.4, "LC-ωPBE-D3(BJ)": 61.1, "ωB97M-V in C-PCM": 61.8}, "energy_without_thermal_terms_by_ωB97M-V_kJ_per_mol": -19.7, "centre": "Si2", "centre's_charge": 1.82, "centre's_neighbours": [{"atoms": "Si2–N10", "group": "NH(Si), which leaves", "length_ang": 1.745, "bond_order": 0.73, "charge": -1.17, "hydrogen_bonds_accepted": 1}, {"atoms": "Si2–F1", "group": "F", "length_ang": 1.612, "bond_order": 0.64, "charge": -0.57, "hydrogen_bonds_accepted": 0, "angle_from_the_leaving_atom": 117}, {"atoms": "Si2–N3", "group": "NH(Si)", "length_ang": 1.765, "bond_order": 0.69, "charge": -1.18, "hydrogen_bonds_accepted": 1, "angle_from_the_leaving_atom": 103}, {"atoms": "Si2–N11", "group": "NH(Si)", "length_ang": 1.732, "bond_order": 0.76, "charge": -1.19, "hydrogen_bonds_accepted": 0, "angle_from_the_leaving_atom": 113}, {"atoms": "Si2–F12", "group": "F", "length_ang": 2.447, "bond_order": 0.15, "charge": -0.77, "hydrogen_bonds_accepted": 1, "angle_from_the_leaving_atom": 78}]}, {"point": "intermediate 1", "what": "an adduct", "molecules": "Si₄H₉N₆F₂⁻ + 3 H₂O", "free_energy_at_25_C_kJ_per_mol": {"ωB97M-V": 25.6, "PBE0-D3(BJ)": 25.4, "r²SCAN-D4": 18.5, "LC-ωPBE-D3(BJ)": 28.4, "ωB97M-V in C-PCM": 26.0}, "energy_without_thermal_terms_by_ωB97M-V_kJ_per_mol": -55.1, "centre": "Si2", "centre's_charge": 1.81, "centre's_neighbours": [{"atoms": "Si2–N10", "group": "NH(Si), which leaves", "length_ang": 1.858, "bond_order": 0.58, "charge": -1.17, "hydrogen_bonds_accepted": 1}, {"atoms": "Si2–F1", "group": "F", "length_ang": 1.783, "bond_order": 0.45, "charge": -0.65, "hydrogen_bonds_accepted": 1, "angle_from_the_leaving_atom": 173}, {"atoms": "Si2–N3", "group": "NH(Si)", "length_ang": 1.767, "bond_order": 0.71, "charge": -1.19, "hydrogen_bonds_accepted": 0, "angle_from_the_leaving_atom": 95}, {"atoms": "Si2–N11", "group": "NH(Si)", "length_ang": 1.78, "bond_order": 0.68, "charge": -1.17, "hydrogen_bonds_accepted": 1, "angle_from_the_leaving_atom": 95}, {"atoms": "Si2–F12", "group": "F", "length_ang": 1.659, "bond_order": 0.58, "charge": -0.6, "hydrogen_bonds_accepted": 0, "angle_from_the_leaving_atom": 89}]}, {"point": "saddle 2", "what": "Between the two ends of its descents, H28 moves from O15 to N11.", "unstable_mode_per_cm": "1048i", "that_mode_mostly_changes": ["O15–H28", "N11–H28"], "free_energy_at_25_C_kJ_per_mol": {"ωB97M-V": 42.1, "PBE0-D3(BJ)": 36.6, "r²SCAN-D4": 26.0, "LC-ωPBE-D3(BJ)": 43.0, "ωB97M-V in C-PCM": 37.3}, "energy_without_thermal_terms_by_ωB97M-V_kJ_per_mol": -22.9, "centre": "Si2", "centre's_charge": 1.83, "centre's_neighbours": [{"atoms": "Si2–N10", "group": "NH(Si), which leaves", "length_ang": 1.769, "bond_order": 0.69, "charge": -1.18, "hydrogen_bonds_accepted": 1}, {"atoms": "Si2–F1", "group": "F", "length_ang": 1.66, "bond_order": 0.58, "charge": -0.6, "hydrogen_bonds_accepted": 0, "angle_from_the_leaving_atom": 123}, {"atoms": "Si2–N3", "group": "NH(Si)", "length_ang": 1.757, "bond_order": 0.72, "charge": -1.19, "hydrogen_bonds_accepted": 0, "angle_from_the_leaving_atom": 114}, {"atoms": "Si2–N11", "group": "NH₂(Si)", "length_ang": 1.933, "bond_order": 0.49, "charge": -1.06, "hydrogen_bonds_accepted": 0, "angle_from_the_leaving_atom": 94}, {"atoms": "Si2–F12", "group": "F", "length_ang": 1.733, "bond_order": 0.49, "charge": -0.66, "hydrogen_bonds_accepted": 0, "angle_from_the_leaving_atom": 91}], "other_changing_bonds": [{"atoms": "N11–H28", "length_ang": 1.271, "bond_order": 0.46}, {"atoms": "O15–H28", "length_ang": 1.254, "bond_order": 0.4}]}, {"point": "intermediate 2", "what": "an adduct", "molecules": "Si₄H₁₀N₆F₂ + OH⁻ + 2 H₂O", "free_energy_at_25_C_kJ_per_mol": {"ωB97M-V": 39.7, "PBE0-D3(BJ)": 37.8, "r²SCAN-D4": 28.6, "LC-ωPBE-D3(BJ)": 42.4, "ωB97M-V in C-PCM": 38.7}, "energy_without_thermal_terms_by_ωB97M-V_kJ_per_mol": -34.9, "note": "It's the same molecule as intermediate 3, but for its conformer and any protons away from the centre, with a like group named as the one that leaves. So no saddle need be crossed between them.", "centre": "Si2", "centre's_charge": 1.85, "centre's_neighbours": [{"atoms": "Si2–N10", "group": "NH(Si), which leaves", "length_ang": 1.745, "bond_order": 0.74, "charge": -1.2, "hydrogen_bonds_accepted": 0}, {"atoms": "Si2–F1", "group": "F", "length_ang": 1.705, "bond_order": 0.52, "charge": -0.65, "hydrogen_bonds_accepted": 0, "angle_from_the_leaving_atom": 94}, {"atoms": "Si2–N3", "group": "NH(Si)", "length_ang": 1.754, "bond_order": 0.72, "charge": -1.18, "hydrogen_bonds_accepted": 1, "angle_from_the_leaving_atom": 115}, {"atoms": "Si2–N11", "group": "NH₂(Si)", "length_ang": 2.028, "bond_order": 0.41, "charge": -0.98, "hydrogen_bonds_accepted": 0, "angle_from_the_leaving_atom": 90}, {"atoms": "Si2–F12", "group": "F", "length_ang": 1.649, "bond_order": 0.59, "charge": -0.59, "hydrogen_bonds_accepted": 0, "angle_from_the_leaving_atom": 123}]}, {"point": "intermediate 3", "what": "an adduct", "molecules": "Si₄H₁₀N₆F₂ + OH⁻ + 2 H₂O", "free_energy_at_25_C_kJ_per_mol": {"ωB97M-V": 39.2, "PBE0-D3(BJ)": 37.3, "r²SCAN-D4": 28.0, "LC-ωPBE-D3(BJ)": 42.1, "ωB97M-V in C-PCM": 37.7}, "energy_without_thermal_terms_by_ωB97M-V_kJ_per_mol": -35.1, "note": "It's the same molecule as intermediate 2, but for its conformer and any protons away from the centre, with a like group named as the one that leaves. So no saddle need be crossed between them.", "centre": "Si2", "centre's_charge": 1.85, "centre's_neighbours": [{"atoms": "Si2–N10", "group": "NH₂(Si), which leaves", "length_ang": 2.03, "bond_order": 0.41, "charge": -0.98, "hydrogen_bonds_accepted": 0}, {"atoms": "Si2–F1", "group": "F", "length_ang": 1.705, "bond_order": 0.52, "charge": -0.65, "hydrogen_bonds_accepted": 0, "angle_from_the_leaving_atom": 171}, {"atoms": "Si2–N3", "group": "NH(Si)", "length_ang": 1.744, "bond_order": 0.74, "charge": -1.2, "hydrogen_bonds_accepted": 0, "angle_from_the_leaving_atom": 90}, {"atoms": "Si2–N11", "group": "NH(Si)", "length_ang": 1.754, "bond_order": 0.72, "charge": -1.18, "hydrogen_bonds_accepted": 1, "angle_from_the_leaving_atom": 92}, {"atoms": "Si2–F12", "group": "F", "length_ang": 1.649, "bond_order": 0.59, "charge": -0.59, "hydrogen_bonds_accepted": 0, "angle_from_the_leaving_atom": 83}]}, {"point": "saddle 3", "what": "Between the two ends of its descents, Si2–N10 breaks.", "unstable_mode_per_cm": "145i", "that_mode_mostly_changes": ["Si2–N10"], "free_energy_at_25_C_kJ_per_mol": {"ωB97M-V": 38.8, "PBE0-D3(BJ)": 40.5, "r²SCAN-D4": 29.6, "LC-ωPBE-D3(BJ)": 46.1, "ωB97M-V in C-PCM": 41.8}, "energy_without_thermal_terms_by_ωB97M-V_kJ_per_mol": -31.0, "note": "By ωB97M-V, with the thermal terms, it lies under a neighbouring minimum, and so is no barrier from that side.", "centre": "Si2", "centre's_charge": 1.9, "centre's_neighbours": [{"atoms": "Si2–N10", "group": "NH₂(Si), which leaves", "length_ang": 2.466, "bond_order": 0.19, "charge": -0.99, "hydrogen_bonds_accepted": 0}, {"atoms": "Si2–F1", "group": "F", "length_ang": 1.655, "bond_order": 0.57, "charge": -0.62, "hydrogen_bonds_accepted": 0, "angle_from_the_leaving_atom": 169}, {"atoms": "Si2–N3", "group": "NH(Si)", "length_ang": 1.715, "bond_order": 0.79, "charge": -1.21, "hydrogen_bonds_accepted": 0, "angle_from_the_leaving_atom": 85}, {"atoms": "Si2–N11", "group": "NH(Si)", "length_ang": 1.725, "bond_order": 0.77, "charge": -1.19, "hydrogen_bonds_accepted": 1, "angle_from_the_leaving_atom": 85}, {"atoms": "Si2–F12", "group": "F", "length_ang": 1.623, "bond_order": 0.62, "charge": -0.58, "hydrogen_bonds_accepted": 0, "angle_from_the_leaving_atom": 76}]}, {"point": "the products' complex", "molecules": "Si₄H₁₁N₆OF₂⁻ + 2 H₂O", "free_energy_at_25_C_kJ_per_mol": {"ωB97M-V": -64.9, "PBE0-D3(BJ)": -56.4, "r²SCAN-D4": -73.0, "LC-ωPBE-D3(BJ)": -56.7, "ωB97M-V in C-PCM": -64.0}, "energy_without_thermal_terms_by_ωB97M-V_kJ_per_mol": -135.6, "centre": "Si2", "centre's_charge": 1.85, "centre's_neighbours": [{"atoms": "Si2–N10", "group": "NH₂(Si), which leaves", "length_ang": 5.26, "bond_order": 0, "charge": -1.02, "hydrogen_bonds_accepted": 1}, {"atoms": "Si2–F1", "group": "F", "length_ang": 1.75, "bond_order": 0.45, "charge": -0.66, "hydrogen_bonds_accepted": 0}, {"atoms": "Si2–N3", "group": "NH(Si)", "length_ang": 1.751, "bond_order": 0.72, "charge": -1.2, "hydrogen_bonds_accepted": 0}, {"atoms": "Si2–N11", "group": "NH(Si)", "length_ang": 1.779, "bond_order": 0.67, "charge": -1.18, "hydrogen_bonds_accepted": 1}, {"atoms": "Si2–F12", "group": "F", "length_ang": 1.758, "bond_order": 0.44, "charge": -0.64, "hydrogen_bonds_accepted": 1}, {"atoms": "Si2–O15", "group": "OH", "length_ang": 1.686, "bond_order": 0.72, "charge": -0.91, "hydrogen_bonds_accepted": 0}]}], "barrier": {"at_25_C_kJ_per_mol": {"ωB97M-V": 59.1, "PBE0-D3(BJ)": 58.8, "r²SCAN-D4": 54.4, "LC-ωPBE-D3(BJ)": 61.1, "ωB97M-V in C-PCM": 61.8}, "range_over_the_methods_kJ_per_mol": 7.4, "that_range_as_percent_of_ωB97M-V's_barrier": 13, "by_ωB97M-V_it_runs": "from the separate reactants to saddle 1", "its_parts_by_ωB97M-V_kJ_per_mol": {"energy_in_a_vacuum": -63.2, "the_continuum": 43.5, "zero_point_energy": 16.4, "thermal_enthalpy": -4.9, "minus_T_times_entropy": 67.4}, "the_same_rise_by_the_structures'_B3LYP-D4_kJ_per_mol": 52.5}, "rates": [{"celsius": 25, "barrier_by_ωB97M-V_kJ_per_mol": 59.1, "log10_of_the_rate_per_second_with_1_mol_per_L_of_etchant": {"ωB97M-V": 2.4, "PBE0-D3(BJ)": 2.5, "r²SCAN-D4": 3.3, "LC-ωPBE-D3(BJ)": 2.1, "ωB97M-V in C-PCM": 2.0}, "log10_of_the_dilute_rate_constant_from_the_separate_reactants_by_ωB97M-V_L_per_mol_s": 2.4}, {"celsius": 80, "barrier_by_ωB97M-V_kJ_per_mol": 71.3, "log10_of_the_rate_per_second_with_1_mol_per_L_of_etchant": {"ωB97M-V": 2.3, "PBE0-D3(BJ)": 2.4, "r²SCAN-D4": 3.0, "LC-ωPBE-D3(BJ)": 2.0, "ωB97M-V in C-PCM": 1.9}}], "net_reaction": {"about": "That bond's reaction with the neutral reagent, between separate molecules in the continuum with no explicit water, each at 1 mol/L but for water, which is pure. Against eight measured equilibria, ωB97M-V's net reactions are 28 kJ/mol (109%) too favourable for the four in which HF replaces a borate's OH, and 6 (47%) off on average for the rest. Against the NBS tables (Wagman et al., J. Phys. Chem. Ref. Data 11, Suppl. 2, 1982), ωB97M-V in SMD hydrates a lone HF 14 kJ/mol (43%) too weakly, and a water 4 kJ/mol (16%) too strongly, which by itself makes the side with HF too high.", "smiles": "F + F[Si]12N[SiH]3N[SiH](N[SiH](N3)N1)N2 >> N[SiH]1N[SiH]2N[SiH](N1)N[Si](F)(F)N2", "free_energy_at_25_C_kJ_per_mol": {"ωB97M-V": -132.8, "PBE0-D3(BJ)": -130.0, "r²SCAN-D4": -142.4, "LC-ωPBE-D3(BJ)": -128.1, "CCSD(T)": -135.7, "ωB97M-V in C-PCM": -134.0}, "energy_without_thermal_terms_by_ωB97M-V_kJ_per_mol": -160.9}, "other_saddles_or_held_points": {"about": "These are the structures' own B3LYP-D4 energies, with no thermal terms, above the reactants' complex. None is on the paths above.", "list": [{"between": ["intermediate 3", "intermediate 1"], "is_a_saddle": true, "energy_kJ_per_mol": 26.5, "changing_bonds_ang": ["N–H 1.21", "O–H 1.33"]}, {"between": ["the products' complex", "intermediate 1"], "is_a_saddle": true, "energy_kJ_per_mol": 51.1, "changing_bonds_ang": ["Si–N 1.98", "N–H 1.26", "O–H 1.26"]}]}, "starts_in_the_search": 9893, "series": ["SiR with three bridges to the cage Si₄(NH)₆, in which what changes is the group R on the centre", "SiF–NH at a corner of the cage Si₄(NH)₆, whose other corners bear H with each etchant"], "structures_ang": {"the separate cluster": ["F -3.182 -0.914 0.472", "Si -1.645 -0.491 0.247", "N -1.449 1.211 0.435", "Si 0.210 1.754 0.181", "N 0.699 1.218 -1.409", "Si 0.542 -0.492 -1.682", "N 1.494 -1.268 -0.445", "Si 1.072 -0.870 1.192", "N 1.202 0.872 1.303", "N -0.619 -1.300 1.371", "N -1.114 -0.940 -1.330", "H -2.144 1.780 -0.058", "H 0.301 3.217 0.324", "H 0.364 1.815 -2.169", "H 0.946 -0.889 -3.042", "H 2.503 -1.236 -0.612", "H 1.910 -1.532 2.207", "H 1.172 1.246 2.256", "H -0.931 -1.275 2.346", "H -1.331 -1.907 -1.588"], "the reactants' complex": ["F -1.446 0.130 2.398", "Si -1.148 -0.167 0.842", "N -2.599 -0.572 0.011", "Si -2.351 -0.892 -1.705", "N -1.182 -2.176 -1.805", "Si 0.330 -1.875 -0.986", "N 0.969 -0.413 -1.687", "Si -0.093 0.982 -1.605", "N -1.566 0.508 -2.391", "N -0.396 1.184 0.099", "N -0.038 -1.491 0.693", "F 1.974 1.917 1.635", "O 0.232 2.525 3.484", "O 3.275 0.952 -0.468", "O 2.155 -0.616 2.423", "H -3.396 0.040 0.208", "H -3.630 -1.196 -2.366", "H -1.577 -3.108 -1.657", "H 1.238 -3.028 -1.086", "H 1.345 -0.582 -2.626", "H 0.514 2.174 -2.219", "H -2.200 1.271 -2.638", "H 0.429 1.532 0.618", "H -0.323 -2.332 1.207", "H 0.906 2.307 2.784", "H 2.140 0.343 2.182", "H 2.835 1.352 0.324", "H 2.578 0.380 -0.856", "H 1.484 -1.002 1.819", "H -0.455 1.851 3.369"], "saddle 1": ["F -0.632 1.684 2.279", "Si -0.599 0.656 1.038", "N -0.619 1.772 -0.328", "Si -0.606 1.081 -1.930", "N -2.000 0.046 -1.995", "Si -2.051 -1.153 -0.733", "N -0.546 -2.077 -0.784", "Si 0.917 -1.117 -0.734", "N 0.817 0.078 -1.991", "N 0.879 -0.236 0.784", "N -2.026 -0.291 0.777", "F -0.548 -0.822 2.988", "O 3.220 1.323 0.940", "O -0.545 -3.209 1.972", "O 1.719 3.434 -0.170", "H -1.375 2.455 -0.212", "H -0.607 2.103 -2.991", "H -2.249 -0.308 -2.922", "H -3.204 -2.059 -0.871", "H -0.532 -2.812 -1.497", "H 2.125 -1.953 -0.839", "H 1.690 0.578 -2.178", "H 1.004 -0.855 1.592", "H -2.200 -0.908 1.573", "H 3.427 1.420 1.882", "H 2.394 0.768 0.914", "H -0.544 -2.981 1.019", "H -0.550 -2.312 2.417", "H 0.891 2.898 -0.233", "H 2.353 2.801 0.232"], "intermediate 1": ["F 0.044 1.522 2.459", "Si -0.252 1.214 0.728", "N -1.796 0.461 1.141", "Si -2.073 -1.141 0.556", "N -0.615 -2.070 0.942", "Si 0.855 -1.513 0.162", "N 0.545 -1.421 -1.544", "Si -0.807 -0.387 -1.924", "N -2.226 -1.064 -1.176", "N -0.521 1.109 -1.107", "N 1.142 0.108 0.735", "F -0.121 2.861 0.572", "O 3.289 1.175 -0.798", "O 1.459 2.421 -2.514", "O -0.121 -1.082 3.666", "H -2.005 0.528 2.139", "H -3.241 -1.790 1.183", "H -0.749 -3.084 0.876", "H 1.992 -2.399 0.479", "H 1.376 -1.277 -2.122", "H -0.969 -0.243 -3.386", "H -2.592 -1.918 -1.603", "H -1.275 1.770 -1.325", "H 1.573 0.095 1.662", "H 0.740 1.958 -1.979", "H 2.568 0.783 -0.243", "H 2.782 1.684 -1.468", "H 1.338 3.365 -2.335", "H -0.044 -0.140 3.419", "H -0.294 -1.527 2.803"], "saddle 2": ["F 1.045 -2.714 0.808", "Si 1.134 -1.077 1.073", "N 0.744 -0.354 2.626", "Si 0.019 1.217 2.645", "N -1.611 1.031 2.047", "Si -1.649 0.433 0.426", "N -0.749 1.468 -0.635", "Si 0.910 1.660 -0.152", "N 0.895 2.221 1.501", "N 1.659 0.083 -0.155", "N -0.708 -1.054 0.486", "F 2.773 -1.369 1.551", "O 1.524 -1.276 -2.676", "O -1.770 0.074 -3.336", "O -0.943 -1.978 -1.849", "H 1.546 -0.393 3.258", "H 0.033 1.835 3.985", "H -2.234 1.817 2.247", "H -3.021 0.207 -0.069", "H -0.909 1.263 -1.628", "H 1.643 2.588 -1.036", "H 0.688 3.220 1.593", "H 2.677 0.174 -0.106", "H -1.179 -1.736 1.090", "H -1.490 -0.732 -2.812", "H 0.631 -1.672 -2.510", "H -1.076 0.185 -4.003", "H -0.805 -1.562 -0.675", "H 1.643 -0.742 -1.854", "H -1.422 -2.818 -1.838"], "intermediate 2": ["F -1.259 -2.559 2.165", "Si -0.287 -1.672 1.081", "N -1.505 -0.441 0.808", "Si -1.062 1.237 1.019", "N -0.005 1.686 -0.287", "Si 1.466 0.787 -0.340", "N 2.321 0.852 1.151", "Si 1.353 0.386 2.528", "N -0.120 1.336 2.484", "N 0.911 -1.272 2.285", "N 0.912 -0.916 -0.369", "F -0.199 -3.029 0.148", "O -2.653 -0.918 -1.817", "O -0.528 1.594 -3.376", "O -0.250 -0.930 -2.887", "H -2.339 -0.667 1.357", "H -2.268 2.084 1.076", "H -0.432 1.818 -1.213", "H 2.290 1.119 -1.513", "H 2.932 1.660 1.291", "H 2.081 0.597 3.791", "H 0.009 2.295 2.820", "H 0.704 -1.735 3.172", "H 1.717 -1.552 -0.374", "H -2.354 -0.734 -0.899", "H -1.774 -0.968 -2.308", "H -0.382 0.590 -3.244", "H 0.339 1.944 -3.623", "H 0.437 -1.061 -1.304", "H -0.055 -1.529 -3.621"], "intermediate 3": ["F 0.003 1.922 2.981", "Si -0.423 1.304 1.450", "N -1.837 0.471 2.042", "Si -2.027 -1.220 1.714", "N -0.464 -1.980 1.944", "Si 0.841 -1.383 0.951", "N 0.324 -1.534 -0.701", "Si -1.199 -0.795 -1.029", "N -2.438 -1.358 0.022", "N -0.973 0.889 -0.459", "N 1.021 0.318 1.315", "F -0.465 2.857 0.900", "O 2.784 1.707 -0.526", "O 0.900 1.674 -2.359", "O 1.850 -0.579 -3.196", "H -1.997 0.677 3.030", "H -3.051 -1.849 2.567", "H -0.512 -3.002 1.979", "H 2.105 -2.098 1.208", "H 1.028 -1.359 -1.431", "H -1.559 -0.850 -2.456", "H -2.908 -2.223 -0.252", "H -1.835 1.430 -0.588", "H 1.593 0.447 2.154", "H -0.266 1.326 -1.113", "H 2.270 1.205 0.145", "H 2.116 1.778 -1.278", "H 0.814 2.398 -2.995", "H 1.493 0.340 -2.918", "H 2.811 -0.514 -3.100"], "saddle 3": ["F 3.269 -0.326 -2.160", "Si 2.166 -0.373 -0.928", "N 2.778 0.857 0.099", "Si 1.787 2.187 0.636", "N 0.736 2.599 -0.692", "Si -0.315 1.337 -1.272", "N -1.278 0.854 0.076", "Si -0.391 0.426 1.488", "N 0.718 1.686 1.909", "N 0.647 -0.891 0.944", "N 0.719 0.012 -1.786", "F 2.471 -1.929 -0.584", "O -3.129 -1.283 -0.350", "O -2.704 -2.610 1.826", "O -1.139 -2.307 -1.732", "H 3.737 1.124 -0.136", "H 2.654 3.302 1.057", "H 0.230 3.474 -0.527", "H -1.133 1.763 -2.422", "H -2.049 0.183 -0.129", "H -1.264 0.079 2.628", "H 1.106 1.633 2.853", "H 1.318 -1.237 1.634", "H 0.897 0.035 -2.795", "H -1.933 -1.927 -1.233", "H -4.021 -1.379 -0.713", "H -2.909 -2.075 0.975", "H -2.620 -1.945 2.524", "H -0.496 -1.569 -1.759", "H 0.149 -1.701 0.567"], "the products' complex": ["F 0.350 2.674 1.181", "Si -0.055 1.053 1.705", "N -1.348 0.971 0.527", "Si -1.058 1.248 -1.155", "N 0.663 1.413 -1.392", "Si 1.602 0.195 -0.612", "N 0.847 -1.287 -1.104", "Si -0.537 -1.558 -2.099", "N -1.547 -0.164 -2.037", "N -1.350 -2.955 -1.446", "N 1.503 0.431 1.114", "F -0.502 -0.508 2.378", "O -1.911 -2.606 1.319", "O 3.327 2.464 1.761", "O -0.197 1.637 3.281", "H -2.023 0.228 0.697", "H -1.749 2.427 -1.722", "H 1.035 2.361 -1.338", "H 3.027 0.237 -1.014", "H 1.143 -2.110 -0.577", "H -0.172 -1.803 -3.521", "H -2.153 -0.009 -2.844", "H -2.269 -3.141 -1.854", "H 1.819 -0.387 1.640", "H 2.698 1.725 1.528", "H -0.820 -3.829 -1.477", "H 2.760 3.249 1.741", "H -1.694 -2.693 0.356", "H -1.379 -1.849 1.637", "H -0.007 2.584 3.327"]}, "run_times": ["search by a learned potential (OrbMol-v2) plus a model of solvation (30 atoms): 825 s on 32 vCPUs (Intel Xeon).", "convergence of saddles, with the descents to their ends, by B3LYP-D4 in C-PCM water, in PySCF, 5 runs (30 atoms): 705 to 1,338 s each on 16 vCPUs (AMD EPYC).", "relaxation of the lowest candidates by B3LYP-D4 in C-PCM water, in PySCF, 5 runs (30 atoms): 464 to 844 s each on 16 vCPUs (AMD EPYC).", "vibrations by B3LYP-D4 in C-PCM water, in PySCF, 8 runs (30 atoms): 840 to 1,309 s each on 32 vCPUs (AMD EPYC, Intel Xeon).", "def2-TZVPD single points in PySCF, in four functionals in SMD water, and in ωB97M-V also in C-PCM and a vacuum, 10 runs (30 atoms): 570 to 1,143 s each on 8 vCPUs (AMD EPYC, Intel Xeon).", "search by a learned potential (OrbMol-v2) plus a model of solvation, 4 runs (10 to 22 atoms): 97 to 327 s each on 16 vCPUs (AMD EPYC, Intel Xeon).", "relaxation of the lowest candidates by B3LYP-D4 in C-PCM water, in PySCF, 2 runs (20 to 22 atoms): 227 to 405 s each on 8 vCPUs (AMD EPYC).", "vibrations by B3LYP-D4 in C-PCM water, in PySCF, 2 runs (20 to 22 atoms): 473 to 690 s each on 16 vCPUs (AMD EPYC).", "relaxation of the lowest candidates by B3LYP-D4 in C-PCM water, in PySCF, 2 runs (2 to 10 atoms): 12 to 149 s each on 4 vCPUs (AMD EPYC, Intel Xeon).", "vibrations by B3LYP-D4 in C-PCM water, in PySCF, 2 runs (2 to 10 atoms): 7 to 75 s each on 4 vCPUs (AMD EPYC, Intel Xeon).", "search by a learned potential (OrbMol-v2) plus a model of solvation (2 atoms): 11 s on 4 vCPUs (AMD EPYC).", "def2-TZVPD single points in PySCF, in four functionals in SMD water, and in ωB97M-V also in C-PCM and a vacuum, 4 runs (2 to 22 atoms): 11 to 849 s each on 4 vCPUs (AMD EPYC, Intel Xeon)."]}